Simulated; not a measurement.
{"formula": "HfZr3N2", "space_group": "P-3m1", "property": "Bader charges", "method": {"name": "r²SCAN, with Bader's analysis of the density", "program": "our DFT code", "known_error": "In our tests on over 100 crystals, our DFT code's and VASP's mean charges of an element differed by 0.01 e in the median, and by about 0.3 e at most, in perchlorates, where our DFT code's match a calculation with all the electrons."}, "notes": ["A Bader charge is not an oxidation state: in a salt it's usually smaller, and in an alloy it also counts how the atoms share the space.", "Our own script averages the atoms' charges, and gives any maximum of the density on a bond between two like atoms of a non-metal or metalloid to those atoms.", "Electrons between the atoms, as in an electride, count as an atom's unless the density has a maximum there.", "The values leave out spin–orbit coupling."], "caution": "The crystal's structure or ground state is in some doubt; see the notes after the results.", "structure": {"cell": {"a": 6.531, "c": 5.241}, "sites": [["Hf", "2d", "1/3", "2/3", 0.233], ["Zr", "6i", 0.1665, 0.8335, 0.7535], ["N", "1a", 0, 0, 0], ["N", "3e", 0.5, 0, 0]], "relaxed_in": "r²SCAN", "starting_structure": "a calculated one from the Alexandria database"}, "values": {"mean_charges_e": {"Hf": 0.48, "Zr": 1.16, "N": -1.95}, "mean_basin_volumes_Å3": {"Hf": 21.2, "Zr": 16.8, "N": 12.4}, "electrons_outside_the_atoms_per_formula_unit": 0.05}, "ground_state": {"method": "r²SCAN", "program": "our DFT code", "energy_above_hull_meV_per_atom": 29, "magnetic_order": "ferromagnetic", "kind_of_order_is_decided_in_this_method": false}, "notes_on_the_results": {"notes": ["The density has maxima away from the nuclei, whose 0.05 electrons per formula unit belong to no atom.", "The remaining notes are on the crystal's structure and ground state.", "The magnetic order is undecided, since the lowest states are too close to rank with confidence. DFT often gives a metal weak moments that the real one lacks, so this one's may not be real."]}, "run_times": {"this_property": ["Our DFT code, r²SCAN single point with Bader charges (12 atoms, 576 k-points, spin-polarised): 37 s on 16 vCPUs (AMD EPYC)."]}}